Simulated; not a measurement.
{"series": "Guests put into the same voids of amorphous W₂C, in which only the guest changes", "guest": "V", "host": "amorphous W₂C", "what": "One extra V atom, put in turn into each cell's roomiest void and the roomiest that lies 4.5 Å or more from that, and the lowest way that was found out of the place in which it comes to rest. That can be the site of a host atom, which it has pushed away. These are single hops, often uphill or with neighbours moving too, and not a path across the film.", "method": "Plane-wave PAW DFT in our DFT code, in neutral cells at the host's own lattice, with a Gaussian smearing of 0.1 eV and no vibrational terms. r²SCAN relaxed the atoms to about 0.025 eV/Å, and ran climbing-image elastic bands to 0.06, at the one k-point (¼, ¼, ¼) and without the program's default test that a top has only one unstable direction. Its energies are single points with a search for lower electronic states, on a shifted 2×2×2 mesh, with a smooth cutoff centred on 510 eV, and are extrapolated to no smearing. PBEsol and RPBE have the same structures, scaled to the host's volume in that functional, with no relaxation or search of their own, so a very low barrier can come out negative. They start from r²SCAN's state, or for a foreign guest from V to Ni afresh, with a moment on it.", "search": "The learned potential PET-MAD-S 1.6 let the guest fall, up to six times, to any lower state that it found within 2 Å or behind a barrier under 0.3 eV. It then pulled it in up to 16 directions until it rested in a well 2 Å or more away, and relaxed up to six of those paths. r²SCAN ran up to four of the lowest. From r²SCAN's start, another learned potential then made bands to up to 32 points around the guest, and r²SCAN ran up to three of the lowest. Where r²SCAN met a lower start, both searches proposed again from there, for up to six rounds in all. r²SCAN's lowest band from the last start that moves the guest 1.8 Å or more is given, with any that ends in a well preferred.", "definitions": "The solution energy is the cell's with the guest, less the host's and that of an atom of the guest's element. Where the host relaxed to a lower state once the guest was taken out, that state is the reference (host_settled_by_eV). The barrier is the path's top over its start, and the top over the element is the sum of those two. Any settling of the glass along the path counts in its top and end. An element's reference is its crystal, relaxed in each functional: body-centred cubic V. A rate is (kT/h) exp(−barrier/kT), with that prefactor assumed, for a guest that is already at the start. It ignores the hop back, and so is no rate of diffusion. Neighbours lie within 0.45 Å of the sum of the two covalent radii. Charges and volumes are Bader's, and are null where the program warned of unstable basins at or beside the guest, and for Be, whose charges proved erratic. Moments are Hirshfeld's, and in a host that is otherwise no magnet a small one on the cell alone may be an artefact. atoms_near lists those within 3.6 Å of the guest, by their x, y and z from it in Å. band is at the one k-point, and gives each image's distance of the guest from its start in Å, and its energy in eV. Of the other bands, an unfinished one was usually stopped as too high, so its top is no saddle, and one to no well ends under 0.05 eV below its top. band's_warnings are the program's own codes. estimated_change_at_a_relaxed_volume_eV comes from the pressures and the bulk modulus, and isn't included in any value.", "lab_check": "This missed its check. It rests on three loose measurements of Cu's activation energy, with a mark of 25% on average. The last probably includes the energy of solution, and our mean top over the element is 58% under it. We found no value that we could use for amorphous Ta–N, Ta–Si–N, Ti–Si–N, W–N or a carbide. In 32 scored cases in metallic glasses the same barrier was on average 53% off, and too low in all. So these single hops' barriers and rates shouldn't be taken for those of long-range diffusion. No solution energy was checked.", "known_errors": "Sites differ, so in nitrides and carbides a case's mean solution energy has a standard error of about 0.24 eV (34% of its typical size), and its mean barrier one of 0.23 eV (18%). In other hosts those are 0.16 eV (26%) and 0.18 eV (16%). A missed path leaves a barrier too high, and a missed site leaves a solution energy too high and usually its barrier too low. A settling of the glass that no run exposed counts as binding, and leaves a solution energy too low. The later rounds of the search lowered the first round's top by over 0.1 eV in 161 of 791 voids. In 5% of hops the motion across the top is chiefly the host's, so the barrier of the guest's own step may differ. In 15 cases, a search twice as hard from another seed moved 90 solution energies by a mean of 0.24 eV (31% of their mean size): 22 down and 14 up by over 0.1 eV, and at worst by 2.0. It moved 88 barriers by a mean of 0.29 eV (22% of their mean size): 22 down and 24 up by over 0.1 eV, and at worst by 2.5. It moved those 15 cases' mean barriers by a mean of 0.16 eV (12% of their mean size). Going from the one k-point to the mesh moved 1309 barriers of voids and vacancies by a mean of 0.05 eV (5% of their mean size), and a 3×3×3 mesh then moved 16 voids' barriers by a mean of 0.02 eV (1% of their mean size). VASP's r²SCAN, on the same structures, differed from 23 barriers by a mean of 0.005 eV (0.5% of their mean size). The test of a top's order left 13 voids' barriers unchanged, 12 of them in metallic glasses. Three more, in trial cells of nitrides, gave no comparison, as the repeat found a lower start. No larger cell was tried.", "the_host": {"cells": "3 periodic cells with no surface, chosen from four or five for a low energy and no strong Bragg peak, though so small a cell can be partly ordered or demixed. Learned potentials quenched them from the melt (NEP89, under 1 GPa, at about 200 and 800 K/ps). The learned PET-MAD-S 1.6 annealed each briefly and kept whichever of 510 or more local disturbances, swaps of unlike atoms among them, lowered it, and r²SCAN relaxed it to about zero stress. Such a glass can still settle further, and a deposited film can be more porous, less pure or crystalline.", "atoms_in_a_cell": {"C": 36, "W": 72}, "in_r²SCAN_without_spin": {"density_g_cm3": 16.52, "one_cell's_rough_bulk_modulus_GPa": 310, "states_at_the_Fermi_level_per_eV_and_atom": 0.44, "mean_Bader_charges_e": {"C": -1.6, "W": 0.8}}}, "over_the_voids": {"solution_energy_eV": {"count": 6, "r²SCAN's_range": [0.06], "r²SCAN's_standard_error": 0.25, "methods'_agreement_beyond_0.05_eV": {"on_each_member's_sign": {"agree": 4, "disagree": 2}, "on_each_pair's_order": {"agree": 12, "disagree": 1, "too_close_to_tell": 2}}}, "barrier_eV": {"count": 6, "r²SCAN's_range": [1.47, 2.98], "r²SCAN's_standard_error": 0.24, "methods'_agreement_beyond_0.05_eV": {"on_each_member's_sign": {"agree": 6, "disagree": 0}, "on_each_pair's_order": {"agree": 10, "disagree": 1, "too_close_to_tell": 4}}}, "top_over_the_element_eV": {"count": 6, "r²SCAN's_range": [0.65], "r²SCAN's_standard_error": 0.2, "methods'_agreement_beyond_0.05_eV": {"on_each_member's_sign": {"agree": 6, "disagree": 0}, "on_each_pair's_order": {"agree": 11, "disagree": 1, "too_close_to_tell": 3}}}}, "voids": [{"cell": 1, "solution_energy_eV": {"r²SCAN": 0.01, "PBEsol": -0.1, "RPBE": 0.08}, "barrier_eV": {"r²SCAN": 1.51, "PBEsol": 1.58, "RPBE": 1.46}, "top_over_the_element_eV": {"r²SCAN": 1.52, "RPBE": 1.54}, "end_over_start_eV": {"r²SCAN": 0.55, "RPBE": 0.53}, "log10_of_the_hop's_rate_per_s": {"100 °C": {"r²SCAN": -7.5, "PBEsol": -8.5, "RPBE": -6.8, "spread": 1.7}, "400 °C": {"r²SCAN": 1.8, "PBEsol": 1.3, "RPBE": 2.2, "spread": 0.9}}, "in_r²SCAN": {"start's_distance_from_the_void_Å": 0.4, "at_the_start": {"neighbours": {"C": {"count": 3, "shortest_Å": 2.11, "mean_Å": 2.13}, "W": {"count": 10, "shortest_Å": 2.4, "mean_Å": 2.78}}, "charge_e": 0.96, "volume_Å³": 8.9, "moment_μB": 0.0}, "host_atoms_displaced_over_1_Å_at_the_start": {}, "rise_in_the_cell's_pressure_on_insertion_GPa": 2.29, "estimated_change_at_a_relaxed_volume_eV": {"solution_energy": -0.07, "barrier": -0.01}, "at_the_top": {"neighbours": {"C": {"count": 2, "shortest_Å": 2.11, "mean_Å": 2.12}, "W": {"count": 10, "shortest_Å": 2.42, "mean_Å": 2.89}}, "charge_e": 0.92, "volume_Å³": 9.9, "moment_μB": 0.0, "atoms_near": "C 2.00 -0.64 0.23; C -1.79 0.80 -0.84; W -0.18 0.67 -2.32; W -2.30 -1.13 -0.34; W 1.12 -1.09 2.11; W -1.11 2.40 0.28; W -1.58 0.11 2.17; W 1.33 -2.36 -0.69; C -0.76 -2.76 -0.54; C 1.16 2.68 0.45; W 2.53 1.19 1.02; C -0.78 -1.93 2.37; W 2.75 -0.05 -1.66; W 1.52 2.64 -1.56; C 1.78 0.72 2.93; W 0.63 2.49 2.41; C -1.43 2.27 2.35"}, "moving_most_across_the_top": "the guest", "at_the_end": {"neighbours": {"C": {"count": 4, "shortest_Å": 2.03, "mean_Å": 2.12}, "W": {"count": 13, "shortest_Å": 2.55, "mean_Å": 3.13}}, "charge_e": 1.29, "volume_Å³": 9.4, "moment_μB": 0.0}, "jump_Å": 2.65, "neighbours_left_behind": 6, "other_atoms_that_moved_over_1_Å": ["W 3.0"], "band": [[0.0, 0.0], [0.1, 0.48], [0.7, 1.47], [1.3, 0.75], [1.3, 0.04], [1.6, 0.16], [2.2, 0.55], [2.5, 0.72], [2.6, 0.38], [2.6, 0.39], [2.6, 0.7]], "band's_warnings": ["neb_end_point"], "other_bands'_tops_eV": ["2.92 (unfinished)", "3.12 (unfinished)", "3.29 (unfinished)"], "moved_with_spin": false, "rise_in_the_cell's_pressure_from_start_to_top_GPa": 0.19}}, {"cell": 1, "doubts": ["Some of these results are doubtful; see the notes after them."], "solution_energy_eV": {"r²SCAN": 0.06, "PBEsol": -0.19, "RPBE": 0.1}, "end_over_start_eV": {"PBEsol": 0.7, "RPBE": 0.58}, "log10_of_the_hop's_rate_per_s": {"100 °C": {"r²SCAN": -10.9, "PBEsol": -12.5, "RPBE": -10.1, "spread": 2.4}, "400 °C": {"r²SCAN": 0.0, "PBEsol": -0.9, "RPBE": 0.4, "spread": 1.3}}, "host_settled_by_eV": {"r²SCAN": 0.71}, "in_r²SCAN": {"start's_distance_from_the_void_Å": 0.9, "at_the_start": {"neighbours": {"C": {"count": 2, "shortest_Å": 1.95, "mean_Å": 2.08}, "W": {"count": 10, "shortest_Å": 2.34, "mean_Å": 2.75}}, "charge_e": 0.92, "volume_Å³": 9.2, "moment_μB": 0.0}, "host_atoms_displaced_over_1_Å_at_the_start": {"C": 1}, "rise_in_the_cell's_pressure_on_insertion_GPa": 1.59, "estimated_change_at_a_relaxed_volume_eV": {"solution_energy": -0.04, "barrier": -0.04}, "at_the_top": {"neighbours": {"C": {"count": 4, "shortest_Å": 1.95, "mean_Å": 2.17}, "W": {"count": 9, "shortest_Å": 2.49, "mean_Å": 2.9}}, "charge_e": 1.2, "volume_Å³": 8.9, "moment_μB": 0.0}, "moving_most_across_the_top": "W, 2.5 Å from the guest", "at_the_end": {"neighbours": {"C": {"count": 4, "shortest_Å": 2.03, "mean_Å": 2.1}, "W": {"count": 12, "shortest_Å": 2.56, "mean_Å": 3.07}}, "charge_e": 1.32, "volume_Å³": 8.8, "moment_μB": 0.0}, "jump_Å": 2.96, "neighbours_left_behind": 6, "other_atoms_that_moved_over_1_Å": ["W 2.5"], "band": [[0.0, 0.0], [0.1, 0.14], [0.5, 0.53], [0.9, 0.76], [1.0, 0.96], [1.4, 0.94], [1.7, 0.86], [2.1, 1.19], [2.5], [2.8, 1.35], [3.0, 0.87]], "other_bands'_tops_eV": ["3.00", "2.91 (to no well)", "3.50 (unfinished)", "3.52 (unfinished)"], "proposed_paths_that_gave_no_band": 1, "moved_with_spin": false, "rise_in_the_cell's_pressure_from_start_to_top_GPa": 0.7}, "notes_on_the_results": {"doubts": ["The host settled by 0.7 eV around this guest, so its cell is no longer quite the one that other guests met."]}}, {"cell": 2, "took_the_site_of_a_host_atom": "W", "solution_energy_eV": {"r²SCAN": -0.88, "PBEsol": -0.88, "RPBE": -0.71}, "barrier_eV": {"r²SCAN": 1.65, "PBEsol": 1.63, "RPBE": 1.43}, "top_over_the_element_eV": {"r²SCAN": 0.77, "PBEsol": 0.75, "RPBE": 0.72}, "end_over_start_eV": {"r²SCAN": 1.53, "PBEsol": 1.59, "RPBE": 1.35}, "log10_of_the_hop's_rate_per_s": {"100 °C": {"r²SCAN": -9.3, "PBEsol": -9.1, "RPBE": -6.4, "spread": 2.9}, "400 °C": {"r²SCAN": 0.8, "PBEsol": 1.0, "RPBE": 2.5, "spread": 1.7}}, "in_r²SCAN": {"start's_distance_from_the_void_Å": 3.0, "at_the_start": {"neighbours": {"C": {"count": 5, "shortest_Å": 2.15, "mean_Å": 2.28}, "W": {"count": 10, "shortest_Å": 2.7, "mean_Å": 3.03}}, "charge_e": 1.29, "volume_Å³": 9.4, "moment_μB": 1.1, "cell's_moment_μB": 1.1, "moment's_size_in_each_method_μB": {"r²SCAN": 1.1, "PBEsol": 0.0, "RPBE": 0.2}, "atoms_near": "C 1.14 1.75 -0.49; C -2.12 0.75 -0.09; C 1.77 -1.15 -0.85; C -0.31 -0.41 -2.28; C 0.14 0.09 2.38; W -1.04 -2.26 -1.06; W -1.59 1.04 1.94; W 1.79 0.55 -2.01; W -0.57 -1.99 2.11; W 2.93 -0.10 0.56; W 1.25 -2.75 0.24; W -2.89 -1.10 0.60; W -1.66 2.67 -0.67; W -2.65 -0.12 -2.02; W 0.59 3.29 0.77"}, "host_atoms_displaced_over_1_Å_at_the_start": {"C": 1, "W": 1}, "rise_in_the_cell's_pressure_on_insertion_GPa": 2.16, "estimated_change_at_a_relaxed_volume_eV": {"solution_energy": -0.06, "barrier": -0.11}, "at_the_top": {"neighbours": {"C": {"count": 3, "mean_Å": 2.14}, "W": {"count": 9, "shortest_Å": 2.41, "mean_Å": 2.87}}, "charge_e": 1.1, "volume_Å³": 9.6, "moment_μB": 0.0}, "moving_most_across_the_top": "the guest", "at_the_end": {"neighbours": {"C": {"count": 3, "shortest_Å": 2.09, "mean_Å": 2.13}, "W": {"count": 10, "shortest_Å": 2.41, "mean_Å": 2.88}}, "charge_e": 1.06, "volume_Å³": 9.3, "moment_μB": 0.0}, "jump_Å": 2.51, "neighbours_left_behind": 9, "other_atoms_that_moved_over_1_Å": [], "band": [[0.0, 0.0], [0.0, -0.04], [0.6, 0.21], [1.1, 0.71], [1.6, 1.37], [2.1], [2.5, 1.42]], "band's_warnings": ["neb_end_point"], "other_bands'_tops_eV": ["3.24", "1.49 (to no well)", "5.48 (unfinished)", "7.59 (unfinished)"], "moved_with_spin": true, "rise_in_the_cell's_pressure_from_start_to_top_GPa": 1.43}}, {"cell": 2, "solution_energy_eV": {"r²SCAN": -0.87, "PBEsol": -0.96, "RPBE": -0.76}, "barrier_eV": {"r²SCAN": 1.52, "PBEsol": 1.91, "RPBE": 1.53}, "top_over_the_element_eV": {"r²SCAN": 0.65, "PBEsol": 0.95, "RPBE": 0.76}, "end_over_start_eV": {"r²SCAN": 1.37, "PBEsol": 1.64, "RPBE": 1.34}, "log10_of_the_hop's_rate_per_s": {"100 °C": {"r²SCAN": -7.6, "PBEsol": -12.9, "RPBE": -7.7, "spread": 5.3}, "400 °C": {"r²SCAN": 1.8, "PBEsol": -1.2, "RPBE": 1.7, "spread": 3.0}}, "in_r²SCAN": {"start's_distance_from_the_void_Å": 0.6, "at_the_start": {"neighbours": {"C": {"count": 3, "shortest_Å": 2.05, "mean_Å": 2.17}, "W": {"count": 11, "shortest_Å": 2.51, "mean_Å": 2.89}}, "charge_e": 1.02, "volume_Å³": 9.0, "moment_μB": 0.0, "atoms_near": "C 0.07 -1.23 1.64; C -1.73 -0.12 -1.29; C 0.70 1.86 -1.15; W -1.89 -1.54 0.60; W -0.28 -1.98 -1.68; W 2.17 -0.50 1.36; W 1.00 2.21 1.10; W -1.86 1.21 1.70; W -0.24 0.62 -2.72; W -1.64 2.13 -0.91; W 2.28 0.27 -1.73; C 2.78 1.09 0.26; W 0.42 0.36 3.23; W 0.78 -3.09 0.81; C -1.09 3.05 1.00; W 2.61 -2.21 -0.90; C -3.37 -0.27 1.23"}, "host_atoms_displaced_over_1_Å_at_the_start": {}, "rise_in_the_cell's_pressure_on_insertion_GPa": 2.17, "estimated_change_at_a_relaxed_volume_eV": {"solution_energy": -0.06, "barrier": -0.17}, "at_the_top": {"neighbours": {"C": {"count": 4, "shortest_Å": 1.96, "mean_Å": 2.19}, "W": {"count": 10, "shortest_Å": 2.55, "mean_Å": 2.98}}, "charge_e": 1.16, "volume_Å³": 9.3, "moment_μB": 0.0}, "moving_most_across_the_top": "W, 2.6 Å from the guest", "at_the_end": {"neighbours": {"C": {"count": 4, "shortest_Å": 2.03, "mean_Å": 2.19}, "W": {"count": 10, "shortest_Å": 2.62, "mean_Å": 3.03}}, "charge_e": 1.27, "volume_Å³": 9.8, "moment_μB": 0.0}, "jump_Å": 2.45, "neighbours_left_behind": 7, "other_atoms_that_moved_over_1_Å": ["W 2.7"], "band": [[0.0, 0.0], [0.0, 0.26], [0.3, 0.59], [0.9, 0.85], [1.4, 1.39], [1.7, 1.66], [2.0, 1.43], [2.3, 1.33], [2.5]], "band's_warnings": ["neb_end_point"], "other_bands'_tops_eV": ["2.16 (unfinished)", "3.75 (unfinished)", "3.87 (unfinished)"], "moved_with_spin": false, "rise_in_the_cell's_pressure_from_start_to_top_GPa": 1.99}}, {"cell": 3, "solution_energy_eV": {"r²SCAN": -1.32, "PBEsol": -1.47, "RPBE": -1.21}, "barrier_eV": {"r²SCAN": 2.98, "PBEsol": 2.99, "RPBE": 2.8}, "top_over_the_element_eV": {"r²SCAN": 1.65, "PBEsol": 1.52, "RPBE": 1.59}, "end_over_start_eV": {"r²SCAN": 2.74, "PBEsol": 2.82, "RPBE": 2.59}, "log10_of_the_hop's_rate_per_s": {"100 °C": {"r²SCAN": -27.3, "PBEsol": -27.4, "RPBE": -24.9, "spread": 2.5}, "400 °C": {"r²SCAN": -9.1, "PBEsol": -9.2, "RPBE": -7.8, "spread": 1.4}}, "in_r²SCAN": {"start's_distance_from_the_void_Å": 0.2, "at_the_start": {"neighbours": {"C": {"count": 4, "shortest_Å": 2.02, "mean_Å": 2.14}, "W": {"count": 10, "shortest_Å": 2.54, "mean_Å": 2.9}}, "charge_e": 1.15, "volume_Å³": 8.5, "moment_μB": 0.0}, "host_atoms_displaced_over_1_Å_at_the_start": {}, "rise_in_the_cell's_pressure_on_insertion_GPa": 1.86, "estimated_change_at_a_relaxed_volume_eV": {"solution_energy": -0.05, "barrier": -0.07}, "at_the_top": {"neighbours": {"C": {"count": 3, "mean_Å": 2.09}, "W": {"count": 10, "shortest_Å": 2.4, "mean_Å": 2.96}}, "charge_e": 1.0, "volume_Å³": 9.0, "moment_μB": 0.0}, "moving_most_across_the_top": "C, 2.2 Å from the guest", "at_the_end": {"neighbours": {"C": {"count": 3, "shortest_Å": 2.0, "mean_Å": 2.06}, "W": {"count": 10, "shortest_Å": 2.36, "mean_Å": 2.92}}, "charge_e": 1.05, "volume_Å³": 8.8, "moment_μB": 0.0}, "jump_Å": 2.46, "neighbours_left_behind": 6, "other_atoms_that_moved_over_1_Å": [], "band": [[0.0, 0.0], [0.0, 0.29], [0.2, 0.32], [0.5, 0.23], [0.5, 0.2], [0.6, 0.51], [0.9, 0.88], [1.5, 1.98], [1.9, 2.16], [2.3], [2.5, 2.4]], "other_bands'_tops_eV": ["2.99 (unfinished)", "3.50 (unfinished)", "3.76 (unfinished)", "4.58 (unfinished)", "4.64 (unfinished)"], "moved_with_spin": false, "rise_in_the_cell's_pressure_from_start_to_top_GPa": 1.07}}, {"cell": 3, "took_the_site_of_a_host_atom": "W", "solution_energy_eV": {"r²SCAN": 0.06, "PBEsol": 0.26, "RPBE": 0.28}, "barrier_eV": {"r²SCAN": 1.47, "PBEsol": 1.22, "RPBE": 1.35}, "top_over_the_element_eV": {"r²SCAN": 1.53, "PBEsol": 1.47, "RPBE": 1.63}, "end_over_start_eV": {"r²SCAN": 0.6, "PBEsol": 0.47, "RPBE": 0.58}, "log10_of_the_hop's_rate_per_s": {"100 °C": {"r²SCAN": -6.9, "PBEsol": -3.5, "RPBE": -5.4, "spread": 3.4}, "400 °C": {"r²SCAN": 2.2, "PBEsol": 4.0, "RPBE": 3.0, "spread": 1.8}}, "in_r²SCAN": {"start's_distance_from_the_void_Å": 1.7, "at_the_start": {"neighbours": {"C": {"count": 1, "shortest_Å": 2.1, "mean_Å": 2.1}, "W": {"count": 12, "shortest_Å": 2.42, "mean_Å": 2.89}}, "charge_e": 0.87, "volume_Å³": 9.7, "moment_μB": 0.0}, "host_atoms_displaced_over_1_Å_at_the_start": {"C": 1, "W": 4}, "rise_in_the_cell's_pressure_on_insertion_GPa": 2.63, "estimated_change_at_a_relaxed_volume_eV": {"solution_energy": -0.09, "barrier": 0.04}, "at_the_top": {"neighbours": {"C": {"count": 3, "shortest_Å": 2.05, "mean_Å": 2.42}, "W": {"count": 11, "shortest_Å": 2.52, "mean_Å": 2.88}}, "charge_e": 0.92, "volume_Å³": 9.9, "moment_μB": 0.0}, "moving_most_across_the_top": "the guest", "at_the_end": {"neighbours": {"C": {"count": 3, "shortest_Å": 1.96, "mean_Å": 2.01}, "W": {"count": 10, "shortest_Å": 2.57, "mean_Å": 2.93}}, "charge_e": 1.12, "volume_Å³": 9.0, "moment_μB": 0.0}, "jump_Å": 3.92, "neighbours_left_behind": 10, "other_atoms_that_moved_over_1_Å": ["C 1.7", "W 1.7", "C 1.3", "W 1.2"], "band": [[0.0, 0.0], [0.6, 0.47], [1.1, 0.39], [1.6], [1.6, 1.28], [2.1, 1.52], [2.6, 1.19], [2.6, 1.05], [2.6, 0.98], [3.4, 0.72], [3.9, 0.66]], "band's_warnings": ["neb_end_point"], "other_bands'_tops_eV": ["1.69", "3.87 (unfinished)", "3.90 (unfinished)", "5.05 (unfinished)"], "moved_with_spin": false, "rise_in_the_cell's_pressure_from_start_to_top_GPa": -0.56}}], "run_times": ["a search for paths on the learned potential PET-MAD-S 1.6 (109 atoms): 4,419 s on 16 vCPUs (Intel Xeon).", "r²SCAN relaxations and elastic bands in our DFT code, for a guest in a void, 18 runs (109 atoms): 37 to 202 s each on one H100.", "searches for saddles and their ends with a learned potential, and not DFT, 8 runs (109 atoms): 35 to 93 s each on one shared H100.", "searches for lower electronic states, and single points in r²SCAN, PBEsol and RPBE, in our DFT code, 7 runs (108 to 109 atoms): 31 to 103 s each on one H100.", "a search for paths on the learned potential PET-MAD-S 1.6, 4 runs (109 atoms): 1,558 to 2,309 s each on 4 vCPUs (AMD EPYC, Intel Xeon).", "r²SCAN relaxation of an element's crystal in our DFT code (1 atoms): 10 s on 8 vCPUs (AMD EPYC).", "PBEsol relaxation of an element's crystal in our DFT code (1 atoms): 8 s on 8 vCPUs (AMD EPYC).", "RPBE relaxation of an element's crystal in our DFT code (1 atoms): 8 s on 8 vCPUs (AMD EPYC).", "searches for lower electronic states, and single points in r²SCAN, PBEsol and RPBE, in our DFT code, 3 runs (108 atoms): 27 to 38 s each on one H200."]}